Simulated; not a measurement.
{"formula": "Rb3KCu2F9", "space_group": "P-3m1", "property": "Bader charges", "method": {"name": "r²SCAN, with Bader's analysis of the density", "program": "our DFT code", "known_error": "In our tests on over 100 crystals, our DFT code's and VASP's mean charges of an element differed by 0.01 e in the median, and by about 0.3 e at most, in perchlorates, where our DFT code's match a calculation with all the electrons."}, "notes": ["A Bader charge is not an oxidation state: in a salt it's usually smaller, and in an alloy it also counts how the atoms share the space.", "Our own script averages the atoms' charges, and gives any maximum of the density on a bond between two like atoms of a non-metal or metalloid to those atoms.", "The remaining notes are on the crystal's structure and ground state.", "r²SCAN can choose the wrong magnetic order, or give one to a crystal that really has none."], "caution": "The crystal's structure or ground state is in some doubt; see the notes after the results.", "structure": {"cell": {"a": 5.946, "c": 7.593}, "sites": [["Rb", "1a", 0, 0, 0], ["Rb", "2d", "1/3", "2/3", 0.3311], ["K", "1b", 0, 0, 0.5], ["Cu", "2d", "1/3", "2/3", 0.8552], ["F", "3e", 0.5, 0, 0], ["F", "6i", 0.1829, 0.8171, 0.7099]], "relaxed_in": "r²SCAN", "starting_structure": "a calculated one from the Alexandria database"}, "values": {"mean_charges_e": {"Rb": 0.91, "K": 0.88, "Cu": 1.58, "F": -0.75}, "mean_basin_volumes_Å3": {"Rb": 24.1, "K": 16.6, "Cu": 7.9, "F": 14.2}}, "ground_state": {"method": "r²SCAN", "program": "our DFT code", "energy_above_hull_meV_per_atom": 29, "magnetic_order": "antiferromagnetic"}, "notes_on_the_results": {"notes": ["The remaining notes are on the crystal's structure and ground state.", "In its magnetic order, a distortion strains the crystal by up to 2.0% and shifts atoms by up to 0.05 Å, which is averaged out in the structure that is given.", "Without a U, the gap in r²SCAN of a compound with moments on an open d shell can be several times too narrow."]}, "run_times": {"this_property": ["Our DFT code, r²SCAN single point with Bader charges (30 atoms, 80 k-points, spin-polarised): 54 s on 16 vCPUs (Intel Xeon)."]}}